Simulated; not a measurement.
{"step": "As–H → bare As + H in a nearby bond", "site": "a dangling bond on As, backed by one As, one Ga and one In", "place": "1.3 Å into the In₀.₅Ga₀.₅As from interface 1, the upper As-terminated (001) face of In₀.₅Ga₀.₅As under Al₂O₃", "stack": "Al₂O₃ on As-terminated In₀.₅Ga₀.₅As(001)", "series": ["H that leaves one passivated site, to end in a nearby bond (at H105, a dangling bond on As, backed by one As, one Ga and one In) in a stack of Al₂O₃ on As-terminated In₀.₅Ga₀.₅As(001), by the charge", "the step X–H → bare X + H in a nearby bond (X is the site's own atom), at the dangling bonds in a stack of Al₂O₃ on As-terminated In₀.₅Ga₀.₅As(001)"], "model": "The clean cell has 247 atoms and is 11.8 × 11.7 Å in the plane. It repeats 20 Å of In₀.₅Ga₀.₅As and 12 Å of amorphous Al₂O₃, with no vacuum. The cell is a periodic stack of 20 Å of In₀.₅Ga₀.₅As(001), at its own r²SCAN lattice in the plane, and 12 Å of amorphous Al₂O₃, of about 3.2 g/cm³. The alloy is ordered, with In and Ga in alternate planes that are normal to the interface. The channel's two faces have 13 As–Al and 4 As–H bonds, and 4 As–As between their own atoms. The film has just enough oxygen to close every shell. The learned potentials NEP89 and PET-MAD melted the film and cooled it over about 110 ps, with restraints that kept the faces' chosen bonds, the layers and a small dipole, and kept it from crystallising. It was chosen from several such quenches for a clean gap and a weak field in the channel, in r²SCAN. r²SCAN made and undid 12 defects in it, to let it settle, and relaxed its atoms and its period. A real interface has many local structures, and this is only one model. Its faces' As was allowed to bond to the film's metal but not to O, which sets a large dipole. Seven As atoms there are threefold. In HSE06 the film's bands, and probably its defects' levels with them, lie 1.7 eV lower against the channel than on a cation-terminated (001) face, and the barrier for electrons is 1.1 eV in place of 2.8. Measured barriers are nearer the latter.", "method": "Plane-wave PAW DFT in our DFT code, with waves that fade out about a cutoff of 510 eV and end at 561, the one k-point (¼, ¼, ¼) and 0.01 eV of Gaussian smearing. A model of springs sketched routes for this step, with its possible partners and the sides from which they meet. A learned potential followed those, and proposed 3 routes. The meta-GGA r²SCAN took a single point at each one's top, and relaxed the ends of each, with all atoms free in a fixed lattice. It ran a climbing-image nudged elastic band of five inner images on 1 of them. The screened hybrid HSE06 then relaxed that route's ends and band again. The values in the double range-separated hybrid HISS are single points on HSE06's structures. The values in the GGA RPBE are single points on r²SCAN's structures. The periodic images of each stage's fitted dipole are removed by this study's own model of layered dielectrics. Every functional's start, top and end were solved with a search for lower electronic states. This is one step at one site of one model, and another mechanism can be lower. The energies have no vibrations, tunnelling or temperature.", "known_errors": "Against 10 measured activation energies of H₂'s reaction with dangling bonds and of the H's loss, with zero-point terms, HSE06 was 0.35 eV off on average (16% of their size). That missed our marks, but beat predicting no change between like cases. The others' mean misses were: HISS 0.36 eV (17%), r²SCAN 0.39 eV (18%). At the Si and Ge of a channel, its barriers counted from H₂ in the gas were on average 0.33 eV too low (21%), and its energies to free an H atom 0.48 eV too high (18%). Some of the measured barriers count from H₂ dissolved in the oxide, which could move that first error by 0.1 eV (6%) either way. Those are all in Si, SiGe, SiC or SiO₂, and no other material's, passivant's or step's energy was checked. In 162 cases drawn at random, a wider search from another seed found a top over 0.1 eV lower in r²SCAN for 11, by up to 1.05 eV (65% of its barrier). In 124 cases, VASP's r²SCAN barrier on the same structures differed by 0.01 eV on average (0.9%).", "notes": ["In HSE06 and r²SCAN H248 ends on As104 alone, and not midway in a bond.", "In HSE06 and r²SCAN the top still has the start's bonds unstretched. They change between other images, where a top of their own wasn't climbed, and could be higher."], "conventions": "The reaction energy is the end's less the start's. Each is this route's own local minimum, with the reactants or the products side by side, and their lowest form can lie well under it. Atoms keep their numbers in the clean stack, but for added ones and the site's own H, which follow those, and z runs across the layers. Each near atom is given in one periodic image, so a bond may cross the cell's edge. An IAO charge is an atom's charge in our DFT code's intrinsic atomic orbitals.", "bonds_in_HSE06": {"broken": ["As99–H248"], "formed": ["As104–H248"]}, "barrier_eV": {"HSE06": 1.23, "HISS": 1.34, "r²SCAN": 1.09, "RPBE": 0.96}, "reverse_barrier_eV": {"HSE06": 0.78, "HISS": 0.81, "r²SCAN": 0.67, "RPBE": 0.62}, "reaction_energy_eV": {"HSE06": 0.44, "HISS": 0.53, "r²SCAN": 0.43, "RPBE": 0.34}, "agreement_of_the_functionals": {"spread_of_the_barrier": "0.38 eV, or 31% of HSE06's barrier", "all_give_the_reaction_energy_one_sign": true}, "paths": {"HSE06": {"distance_along_it_angstrom": [0.0, 1.45, 2.47, 3.65, 4.76, 5.19, 6.5], "uncorrected_energy_eV": [0.0, 1.23, 0.95, 1.09, 0.94, 0.92, 0.44], "lengths_angstrom": {"In89–H248": [4.62, 3.76, 3.45, 2.95, 2.99, 2.87, 2.7], "As99–H248": [1.51, 1.52, 1.54, 1.61, 1.59, 1.85, 2.99], "As104–H248": [3.07, 2.29, 2.35, 1.9, 2.07, 1.67, 1.53]}}, "r²SCAN": {"distance_along_it_angstrom": [0.0, 1.42, 2.41, 3.72, 5.01, 5.94, 7.43], "uncorrected_energy_eV": [0.0, 1.09, 0.9, 0.99, 0.72, 0.89, 0.43], "lengths_angstrom": {"In89–H248": [4.64, 3.86, 3.45, 2.94, 3.26, 2.9, 2.69], "As99–H248": [1.52, 1.51, 1.54, 1.63, 1.52, 1.71, 2.99], "As104–H248": [3.08, 2.5, 2.3, 1.82, 2.69, 1.77, 1.53]}}}, "hydrogen's_vibrations_in_r²SCAN": {"moving_atoms_with_all_others_held": ["H248"], "harmonic_modes_per_cm": {"start": [501, 622, 2139], "top": [146, 473, 2122], "end": [545, 660, 2077]}, "note": "The top's unstable mode needs atoms that are held here, so it isn't among these, and the top's zero-point term keeps a mode too many.", "zero_point_energy_to_add_eV": {"barrier": {"H": -0.032, "D": -0.023}, "reverse_barrier": {"H": -0.034, "D": -0.024}, "reaction_energy": {"H": 0.001, "D": 0.001}}}, "rates": {"about": "Estimates as (kT/h) exp(−barrier/kT), with any zero-point term above, and with no entropy or tunnelling. They are for atoms that already lie as at that end, so the supply of a reactant isn't in them. A barrier under 0.15 eV has none, nor has a path with no top between its ends, or an end that is held or that lies over a dip. The isotope ratio is from the harmonic partition functions of the modes above. An error of 0.1 eV is a factor of 18 at 125 °C, and of 6 at 400 °C.", "forward at 125 °C": {"log10_per_second": {"HSE06": -2.2, "HISS": -3.6, "r²SCAN": -0.5, "RPBE": 1.2}, "spread_in_decades": 4.8, "rate_over_that_with_D_for_every_moving_H": 1.1}, "forward at 400 °C": {"log10_per_second": {"HSE06": 4.2, "HISS": 3.4, "r²SCAN": 5.2, "RPBE": 6.2}, "spread_in_decades": 2.8, "rate_over_that_with_D_for_every_moving_H": 1.0}, "reverse at 125 °C": {"log10_per_second": {"HSE06": 3.5, "HISS": 3.1, "r²SCAN": 4.9, "RPBE": 5.5}, "spread_in_decades": 2.4, "rate_over_that_with_D_for_every_moving_H": 1.1}, "reverse at 400 °C": {"log10_per_second": {"HSE06": 7.6, "HISS": 7.3, "r²SCAN": 8.4, "RPBE": 8.8}, "spread_in_decades": 1.5, "rate_over_that_with_D_for_every_moving_H": 1.0}}, "electrons_in_HSE06": {"gap of In₀.₅Ga₀.₅As, eV": 0.52, "start": {"iao_charges": {"H248": -0.02, "As99": 0.06, "In89": 0.23, "As104": -0.13}}, "top": {"iao_charges": {"H248": 0.03, "As99": -0.14, "In89": 0.22, "As104": 0.05}, "localised orbitals over the valence edge of In₀.₅Ga₀.₅As": [{"eV": 0.73, "spin": "both", "filling": 0.0, "largest_shares": {"As104": 0.45, "As99": 0.14}}]}, "end": {"iao_charges": {"H248": 0.0, "As99": -0.19, "In89": 0.24, "As104": 0.03}}}, "ends_in_HSE06": {"start": [{"atom": "H248", "bonds_angstrom": {"As99": 1.515}}, {"atom": "As99", "bonds_angstrom": {"H248": 1.515, "As104": 2.487, "Ga92": 2.586, "In91": 2.639}, "bond_angles_degrees": [97.0, 104.2, 106.9, 109.9, 115.6, 121.0]}, {"atom": "In89", "bonds_angstrom": {"As97": 2.631, "As83": 2.663, "As104": 2.67, "As86": 2.698}, "bond_angles_degrees": [88.2, 101.6, 104.9, 111.8, 116.9, 125.1]}, {"atom": "As104", "bonds_angstrom": {"As99": 2.487, "Ga96": 2.55, "In89": 2.67}, "bond_angles_degrees": [92.7, 102.1, 107.6]}], "end": [{"atom": "H248", "bonds_angstrom": {"As104": 1.527}}, {"atom": "As99", "bonds_angstrom": {"As104": 2.513, "Ga92": 2.543, "In91": 2.631}, "bond_angles_degrees": [92.8, 101.4, 103.3]}, {"atom": "In89", "bonds_angstrom": {"As97": 2.584, "As83": 2.662, "As86": 2.667, "As104": 2.701}, "bond_angles_degrees": [88.2, 91.1, 107.6, 108.0, 113.6, 134.8]}, {"atom": "As104", "bonds_angstrom": {"H248": 1.527, "As99": 2.513, "In89": 2.701}, "bond_angles_degrees": [73.4, 92.2, 104.1]}]}, "near_atoms_in_HSE06_angstrom": {"start": {"H248": [0.48, -0.85, 0.16], "As99": [0.16, -0.56, -1.29], "As104": [-1.78, 0.93, -0.87], "O217": [-0.88, 0.34, 3.06], "Ga92": [2.27, 0.32, -2.5], "O170": [2.07, -1.02, 2.62], "In91": [-0.9, -2.76, -2.3], "O229": [-0.17, -2.16, 2.82], "Al185": [0.51, -0.69, 3.6], "In89": [-0.66, 2.97, -2.17], "Al200": [1.56, -2.7, 2.26], "O247": [-2.82, 2.97, 0.96], "O191": [-3.65, -1.05, 1.62], "O153": [0.84, -3.88, 0.97], "As97": [1.55, 3.77, -1.0], "As83": [0.85, 1.7, -3.96], "Ga96": [-3.64, 0.24, -2.47], "Al113": [1.0, 4.25, 1.3], "As88": [-2.46, -1.41, -3.91], "Al225": [-4.09, 2.13, 1.73], "O186": [-0.58, 5.16, 1.18], "In75": [-0.76, 0.11, -5.27], "H106": [-4.0, 3.52, -1.05], "As86": [-2.3, 4.54, -3.64], "As87": [-5.02, 1.73, -3.89], "Ga90": [2.2, 5.73, -2.37], "Ga78": [-3.67, 3.18, -5.3]}, "top, those over 0.1 Å from the start": {"H248": [0.0, 0.0, 0.0], "As99": [0.75, -0.95, -0.93], "As104": [-1.87, 1.05, -0.81], "In91": [-0.88, -2.61, -2.19], "O247": [-2.79, 2.86, 0.91], "Ga96": [-3.72, 0.35, -2.43], "As88": [-2.44, -1.31, -3.82]}, "end, those over 0.1 Å from the start": {"H248": [-1.48, 0.8, -2.85], "As99": [0.24, -0.54, -0.81], "As104": [-1.68, 0.99, -1.35], "Ga92": [2.08, 0.26, -2.37], "In91": [-0.78, -2.53, -2.19], "In89": [-0.5, 3.24, -2.25], "O247": [-2.75, 2.86, 0.98], "As97": [1.66, 3.86, -0.97], "Ga96": [-3.91, 0.08, -2.56]}}, "run_times": ["r²SCAN relaxation in our DFT code (247 atoms): 162 s on 16 vCPUs (AMD EPYC).", "r²SCAN single point with a search for lower states in our DFT code, 4 runs (247 atoms): 108 to 338 s each on 32 vCPUs (AMD EPYC, AMD EPYC 9755, Intel Xeon).", "sketches of the reaction's routes from a model of springs: 2 s on 2 vCPUs (AMD EPYC).", "searches for saddles and their ends with a learned potential, and not DFT (247 atoms): 48 s on one shared H100.", "r²SCAN single point in our DFT code, 3 runs (247 atoms): 62 to 195 s each on 16 vCPUs (AMD EPYC, Intel Xeon).", "r²SCAN relaxation of a reaction's end in our DFT code, 6 runs (247 atoms): 133 to 316 s each on 16 vCPUs (AMD EPYC, AMD EPYC 9755, Intel Xeon).", "r²SCAN elastic band in our DFT code (247 atoms): 642 s on 32 vCPUs (AMD EPYC).", "HSE06 relaxation in our DFT code (247 atoms): 280 s on 32 vCPUs (AMD EPYC).", "HSE06 single point with a search for lower states in our DFT code (247 atoms): 54 s on one H200.", "HSE06 relaxation of a reaction's end in our DFT code (247 atoms): 478 s on 32 vCPUs (AMD EPYC 9755).", "HSE06 relaxation of a reaction's end in our DFT code (247 atoms): 23 s on one H100.", "HSE06 elastic band in our DFT code (247 atoms): 167 s on one H100.", "HSE06 single point with a search for lower states in our DFT code, 3 runs (247 atoms): 58 to 63 s each on one H100.", "HISS single point with a search for lower states in our DFT code, 3 runs (247 atoms): 71 to 116 s each on one H100.", "HISS single point with a search for lower states in our DFT code (247 atoms): 81 s on one H200.", "RPBE single point with a search for lower states in our DFT code, 4 runs (247 atoms): 78 to 277 s each on 32 vCPUs (AMD EPYC, AMD EPYC 9755).", "r²SCAN displacements of hydrogen in our DFT code, 3 runs (247 atoms): 479 to 692 s each on 16 vCPUs (AMD EPYC 9755, Intel Xeon)."]}